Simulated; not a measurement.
{"formula": "KSc(SeO4)2", "space_group": "C2/m", "property": "orbital make-up of the electronic states", "method": {"name": "r²SCAN, with Löwdin's projections of the states", "program": "our DFT code", "known_error": "In our tests on 61 crystals, our DFT code and VASP agreed within 0.05 eV on a centre and 1 point on a share nine times in ten, but another choice of orbitals often changes a share by 10 to 60% of itself, and typically moves a centre by 0.1 eV, or by 0.3 for an early metal's d and 0.7 for a metal's p."}, "notes": ["Our DFT code projects the states on free atoms' orbitals, made orthogonal by Löwdin's method, and our own script averages over energy, so counts and shares are approximate.", "A shell's centre is the mean energy of the middle 80% of its filled states, over all its element's atoms, and its marks are the means around their 10% and 90% points. Its count includes its share of the bonds, so a formally empty shell has one too.", "What a shell has below the lowest energy that is counted, as in the 2s bands of N, O and F, is left out, so its count can be short.", "Energies are from the valence-band top, and states are counted down to −12 eV, or −17 for K 3p. A shell may have gaps between its marks, so its centre is a mean and needn't be a level. Weight in a distant band can pull a mark far out, and the centre too.", "The shares of the highest filled and the lowest empty state are means over any states that are degenerate with them. Those within 0.3 eV can differ, since a flatter band nearby can outweigh that state.", "The rest of the states lies in shells that aren't named, such as most elements' outer s, or in no orbital, as between the atoms. Most metals' empty p shells aren't projected on, so their neighbours' counts and shares take in part of that weight.", "The d shell of Sc is wide enough to take in part of the neighbours' states, so its weight in the filled states can be too high.", "These states are calculated without spin–orbit coupling, which would split Se 4p.", "The remaining notes are on the crystal's structure and ground state.", "The gap in r²SCAN is typically 20 to 30% too narrow, by our tests."], "caution": "The crystal's structure or ground state is in some doubt; see the notes after the results.", "values": {"filled_shells": {"K 3p": {"electrons_per_atom": 6.0, "centre_eV": -10.46, "lower_mark_eV": -10.5, "upper_mark_eV": -10.4}, "Sc 3d": {"electrons_per_atom": 1.1, "centre_eV": -3.1, "lower_mark_eV": -7.0, "upper_mark_eV": -0.8}, "Se 4p": {"electrons_per_atom": 1.4, "centre_eV": -5.24, "lower_mark_eV": -5.8, "upper_mark_eV": -3.3}, "O 2p": {"electrons_per_atom": 4.9, "centre_eV": -2.05, "lower_mark_eV": -5.8, "upper_mark_eV": -0.4}}, "shares_within_0.3_eV_of_the_valence_band_top_percent": {"O 2p": 99, "the rest": 1}, "shares_within_0.3_eV_of_the_conduction_band_bottom_percent": {"Sc 3d": 53, "O 2p": 19, "Se 4p": 1, "the rest": 27}, "shares_of_the_highest_filled_state_percent": {"O 2p": 99, "the rest": 1}, "shares_of_the_lowest_empty_state_percent": {"Sc 3d": 53, "O 2p": 18, "Se 4p": 1, "the rest": 28}}, "structure": {"cell": {"a": 8.646, "b": 5.564, "c": 8.006, "beta": 94.36}, "sites": [["K", "2a", 0, 0, 0], ["Sc", "2c", 0, 0, 0.5], ["Se", "4i", 0.3714, 0, 0.7123], ["O", "4i", 0.2362, 0, 0.5562], ["O", "4i", 0.308, 0, 0.8965], ["O", "8j", 0.019, 0.2598, 0.3107]], "relaxed_in": "r²SCAN", "starting_structure": "a calculated one, made by putting other elements into a structure from the Materials Project or the Crystallography Open Database and relaxing it with the learned potential PET-OMat"}, "ground_state": {"method": "r²SCAN", "program": "our DFT code", "energy_above_hull_meV_per_atom": 0, "magnetic_order": "none"}, "notes_on_the_results": {"notes": ["The highest energy at which K 3p holds most of the states is −10.40 eV, and the next band begins 0.65 eV above that.", "The remaining notes are on the crystal's structure and ground state.", "Learned potentials relaxed some other structures of this formula and put them higher, and DFT didn't calculate them, so one may still be lower."]}, "run_times": {"this_property": ["Our DFT code, r²SCAN single point with density of states (12 atoms, 144 k-points, 1,008-point k-mesh for the density of states): 31 s on 16 vCPUs (Intel Xeon)."]}}